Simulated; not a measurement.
{"formula": "CaP3", "space_group": "C2/m", "property": "relaxed structure and formation energy", "method": {"name": "r²SCAN", "program": "dft", "known_error": "On compounds other than oxides and halides in our tests, it missed measured formation enthalpies by 0.06 eV per atom and volumes by 1.6% on average. Its competing phases and elements may have used any of our builds. Put on one zero, their energies agreed within 0.13 meV per atom in nine of ten, but about one magnetic run in fifty ended in another state."}, "notes": ["A learned potential took the relaxation's first steps, and DFT finished it. No distortion of lower symmetry was looked for, except any that an order of spins or orbitals brings, so the crystal may be unstable against one.", "The hull is built from a list of measured and predicted phases of these elements, in the same method. Most of those were relaxed by a learned potential and then loosely by DFT, which in a few left the potential's cell as it was.", "A label such as P1 counts that element's sites, in the structure's order.", "The formation energy is relative to fcc Ca and black P (measured enthalpies usually start from red P or else from white P, which lies higher)."], "caution": "Some of these results are doubtful; see the notes after them.", "values": {"formation_energy_eV_per_atom": -0.718, "energy_above_hull_meV_per_atom": 34, "cohesive_energy_eV_per_atom": 3.78, "band_gap_eV": 0.57, "gap_is_direct": false, "least_direct_gap_eV": 0.88, "density_g_per_cm3": 2.69, "volume_Å3_per_atom": 20.52, "magnetic_order": "none", "dimensions_of_bonding": 3, "is_polar": false, "nearest_neighbours_Å": {"P–P": 2.18, "Ca–P": 2.98}, "neighbours": {"Ca": "10 P at 2.98 to 3.56 Å [2 more P at 3.90 Å]", "P1": "3 P (2 at 2.18 and 1 at 2.24 Å) and 2 Ca at 2.98 and 3.25 Å", "P2": "2 P at 2.18 and 2.20 Å (108° apart) and 4 Ca (3 at 2.99 to 3.15 and 1 at 3.56 Å)"}, "shortest_distances_of_other_pairs_Å": {"Ca–Ca": 3.91}, "lowest_mixture_of_other_formulas": [{"formula": "CaP4", "space_group": "P2_1/c", "share_of_atoms": 0.729, "formation_energy_eV_per_atom": -0.597, "structure_is_by_analogy": true}, {"formula": "Ca5P8", "space_group": "C2/m", "share_of_atoms": 0.271, "formation_energy_eV_per_atom": -1.081, "structure_is_from": "the Materials Project"}], "energy_above_that_mixture_meV_per_atom": 10}, "structure": {"cell": {"a": 11.104, "b": 7.363, "c": 4.342, "beta": 112.33}, "sites": [["Ca", "4i", 0.1823, 0, 0.0491], ["P", "4i", 0.3994, 0, 0.8042], ["P", "8j", 0.0934, 0.2541, 0.4671]], "relaxed_in": "r²SCAN", "before_relaxation": {"source": "a calculated one from the Alexandria database", "space_group": "C2/m", "cell": {"a": 11.074, "b": 7.379, "c": 4.359, "beta": 112.42}, "sites": [["Ca", "4i", 0.1809, 0, 0.0476], ["P", "4i", 0.3981, 0, 0.8061], ["P", "8j", 0.0941, 0.2538, 0.4668]]}}, "notes_on_the_results": {"notes": ["With a gap as narrow as this crystal's, r²SCAN can put the wrong valley lowest, as it does in Ge.", "Through its 10 P, Ca shares faces with 4 Ca, edges with 4 Ca, and corners with 4 Ca.", "The crystal lies 34 meV per atom above another structure of this formula, one from the Materials Project in space group P-1. That structure has a formation energy of −0.753 eV per atom and 20.3 Å³ per atom, and is listed with 8 atoms in its primitive cell. On its own mesh of k-points, that structure's gap is 0.2 eV in r²SCAN (a full calculation, which looks between those k-points, may find it up to 1 eV narrower, or closed). The Materials Project or the COD lists a sample in that space group.", "No moments survive from a start with parallel spins.", "The band gap is indirect, from a point near k = (0.47, 0, −0.26) to a point near k = (0.17, 0, 0.03). The least direct gap lies at a point near k = (0.42, 0, −0.22). Here k is in the reciprocal axes of the conventional cell.", "At its size, the gap in r²SCAN is typically 20 to 40% too narrow, by our tests, and can be under half the real one."]}, "run_times": {"relaxation_and_ground_state": ["The learned potential PET-MAD, first guess at the structure, which DFT may not use (8 atoms): 13 s on 4 vCPUs (AMD EPYC).", "r²SCAN single point, 2 runs (8 atoms): 7 s (60 k-points, spin-polarised) and 11 s (288 k-points) on 4 vCPUs (AMD EPYC).", "r²SCAN relaxation (8 atoms, 120 k-points, 7 steps): 7 s on 16 vCPUs (AMD EPYC).", "r²SCAN single point with band energies (8 atoms, 135 k-points, bands at 223 k-points): 7 s on 16 vCPUs (AMD EPYC).", "r²SCAN single point with band energies (8 atoms, 135 k-points, bands at 31 k-points): 9 s on 4 vCPUs (AMD EPYC).", "Together these used 6.4 vCPU-minutes."]}}